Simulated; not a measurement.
{"step": "Hf(NH3)CpCl2* → HfCpCl2* + NH3*", "abbreviations": {"Cp": "cyclopentadienyl, C5H5"}, "face": "HfN(100)", "about": "Part of a network of reactions for the thermal atomic layer deposition of HfN on itself. The slab was cut from the crystal at rev-vdW-DF2's lattice (a = 4.529 Å), and is 6.9 Å thick, with its lowest 50% of atoms held and Hf and N outermost. In rev-vdW-DF2 it had the lowest surface energy of 6 endings with the film's own formula, of 6 low-index faces that aren't polar, each in its smallest cell. In rev-vdW-DF2's tests of this slab with Cl, CO and an adatom, a finer k-mesh than the energies' moved an energy of adsorption by up to 0.02 eV (1.1%), a wider cell (where the site was the same) by 0.01 eV (0.6%), and more held layers by 0.07 eV (3.0%), where the percentages are of those energies' mean size. Its low work function can bring the program's warning of density in the vacuum, but 7.5 Å more vacuum moved the energies of NH₃, NH₂ and Br by at most 0.001 eV (0.1% of their binding). Vibrations are taken on a rigid slab, so by the reduced mass the stretch of a bond to one of its N, other than H's, can be a quarter or more too low.", "method": "Plane-wave PAW DFT in our DFT code. rev-vdW-DF2 made the structures and vibrations, from starts that learned potentials proposed, and r²SCAN+rVV10, optB88-vdW and RPBE are single points on those structures. optB88-vdW is close kin to rev-vdW-DF2, so their agreement shows little, and RPBE has no dispersion, so it binds large fragments too weakly. A star marks what is adsorbed. Each fragment is alone in its cell on a clean face, where a film that grows is crowded and rough. Energies are electronic, with no zero-point energy unless they say so. The slab is Hf40N40, with its lowest 40 atoms held, in a cell of 1.03 nm² by 25 Å, with a dipole correction. Its k-mesh is 2×2 shifted for structures and 3×3 for energies, which are extrapolated from a Gaussian smearing of 0.2 eV. Each energy had a search for lower electronic states. rev-vdW-DF2's also tested for a magnet, and the other methods have spin only where it found one. Wavenumbers are with the slab held still, so by the reduced mass the stretch of a bond to one of its atoms is too low, by up to about half where that atom is much the lighter. Reactants and products are each at their lowest found, and apart, from runs that aren't among those timed here. Atoms count as bonded within 1.22 times the sum of their covalent radii plus 0.1 Å, and hollows of different stacking aren't told apart.", "search": "The learned potential PET-MAD began 18 scans and 40 guesses with the bonds half made, and refined the lowest, which it also tried at 24 other places. Another learned potential climbed from 32 copies of the lowest tops. DFT tried 1 of the lowest paths, and a lower one may exist. Moves between sites and conformers are taken to be faster than the step. One calculator jumped between all these structures, which is the likely cause of any warning on its trajectory's energy.", "known_errors": ["Against 15 barriers of small molecules on Ru, Rh, Ir and NiAl, derived from measurements (three are those of functionals that match molecular beams, one of them RPBE), the mean absolute error was 0.41 eV (46% of the mean size) in rev-vdW-DF2, 0.50 (55%) in r²SCAN+rVV10, 0.35 (39%) in optB88-vdW and 0.16 (18%) in RPBE. On average rev-vdW-DF2 put the 7 from the gas 0.56 eV (77%) too low, the 5 splittings on the surface 0.29 eV (31%) too low and the 3 recombinations 0.28 eV (22%) too high. In rev-vdW-DF2, 29 differences between them of over 0.2 eV (0.87 on average) were 58% off, and 86% had the right sign. So rev-vdW-DF2 missed our pass mark (0.2 eV and 25%, with differences under 50% off and 85% right in sign). RPBE met it. Trends between faces are barely tested. No measured case had a halogen, a precursor or a large ligand, or was on Mo or a silicide.", "In all 26 whole reactions that were checked against tabulated enthalpies (of metal halides, carbonyls and RuO₄), all four methods put the way from the gaseous precursor to the film too far uphill, by a mean 1.6 to 1.9 eV a molecule (47% to 57% of the mean size). Their spread doesn't show this error, and how it's shared among the steps is unknown.", "A random 162 steps were searched again on PET-MAD alone, about three times as hard and from another seed. In rev-vdW-DF2 its top was over 0.1 eV lower (about 14% of a typical barrier) in 24, and that much higher in 11. Only 10 of the lower ones were converged saddles that lead to the products, and those were at most 0.5 eV lower.", "As a test of the program alone, VASP made r²SCAN+rVV10 single points on the same structures for 1099 steps of smaller fragments without spin. Its barriers differed from our DFT code's by a mean 0.004 eV (0.6% of their mean size), and by at most 0.03."], "outcome": "The top is a saddle that was converged on DFT's forces, with a negative curvature along its mode. DFT relaxations from its two sides gave the structures before and after it. Those could stop at 0.05 eV/Å, so either may be a shelf and no true minimum.", "top_above_the_reactants_eV": {"r²SCAN+rVV10": 0.13, "optB88-vdW": 0.13, "RPBE": 0.1}, "reaction_energy_eV": {"r²SCAN+rVV10": -0.69, "optB88-vdW": -0.66, "RPBE": -0.87, "signs": "agree"}, "rates": {"about": "By transition-state theory, at kT/h over the highest in free energy of the top and the two sides, with no tunnelling, diffusion or count of equivalent paths. Where two fragments meet, a constant is per site, and is to be multiplied by both coverages. The adsorbate's atoms vibrate harmonically on a rigid slab, with imaginary modes and those under 50 cm⁻¹ raised to that, which understates the entropy of what is loosely bound.", "°C": [200, 300, 400], "forward": {"rev-vdW-DF2_zero_point_change_to_the_top_eV": -0.03, "rev-vdW-DF2_prefactor_over_the_top_at_300_°C_per_s": "1.5e+13", "log10_rate_constant_per_s": {"rev-vdW-DF2": [11.9, 12.2, 12.4], "r²SCAN+rVV10": [12.0, 12.3, 12.4], "optB88-vdW": [12.0, 12.3, 12.4], "RPBE": [12.4, 12.5, 12.7], "range": [0.5, 0.3, 0.3], "range_without_RPBE": [0.1, 0.1, 0.0]}}, "backward": {"rev-vdW-DF2_zero_point_change_to_the_top_eV": 0.0, "rev-vdW-DF2_prefactor_over_the_top_at_300_°C_per_s": "4.7e+11", "log10_rate_constant_per_s": {"rev-vdW-DF2": [3.3, 4.7, 5.8], "r²SCAN+rVV10": [2.9, 4.4, 5.5], "optB88-vdW": [3.2, 4.7, 5.7], "RPBE": [1.3, 3.1, 4.4], "range": [2.0, 1.6, 1.4], "range_without_RPBE": [0.4, 0.3, 0.3]}}}, "in_rev-vdW-DF2": {"apart": {"Hf(NH3)CpCl2*": "Hf to 4 Hf and 1 N; C to 1 Hf; Cl to 1 Hf (×2)", "HfCpCl2*": "Hf to 4 Hf and 1 N; Cl to 1 Hf (×2)", "NH3*": "N to 1 Hf"}, "along_the_path": {"before": {"eV_against_the_top_on_the_structures_mesh": 0.0, "parting_Hf1–N14_Å": 2.47, "bonded": "Hf to 4 Hf and 1 N; C to 1 Hf; Cl to 1 Hf (×2)"}, "top": {"eV_against_the_top_on_the_structures_mesh": 0.0, "parting_Hf1–N14_Å": 2.52, "bonded": "Hf to 4 Hf and 1 N; C to 1 Hf; Cl to 1 Hf (×2)"}, "after": {"eV_against_the_top_on_the_structures_mesh": -0.36, "parting_Hf1–N14_Å": 3.42, "bonded": "Hf to 3 Hf and 1 N; Cl to 1 Hf (×2); N to 1 Hf"}}, "at_the_top": {"bonds_to_the_slab_Å": {"Hf1–N(s)": [2.33], "Hf1–Hf(s)": [3.02, 3.32, 3.32, 3.62], "C10–Hf(s)": [2.79], "Cl12–Hf(s)": [2.58], "Cl13–Hf(s)": [2.59]}, "own_bonds_Å": {"Hf1–C2": 2.48, "Hf1–C4": 2.53, "C2–C4": 1.42, "Hf1–C6": 2.53, "C4–C6": 1.42, "Hf1–C8": 2.48, "C6–C8": 1.42, "Hf1–C10": 2.43, "C2–C10": 1.43, "C8–C10": 1.43, "Hf1–Cl12": 2.58, "Hf1–Cl13": 2.59, "Hf1–N14": 2.52}, "bader_charge_e": -0.49, "bader_charges_e": {"Hf1": 1.66, "C2": -0.15, "C10": -0.29, "Cl12": -0.73, "Cl13": -0.73, "N14": -1.12}, "work_function_eV": {"clean": 2.87, "with_it": 2.74}, "d_band_centre_of_the_bonded_atoms_when_clean_eV": 1.44, "wavenumbers_cm-1": "41i 46 55 57 73 90 124 127 137 147 173 205 214 221 232 240 259 276 284 415 568 582 587 772 774 796 829 829 863 884 968 1004 1041 1051 1108 1175 1233 1341 1356 1400 1416 1562 1598 2980 3125 3132 3139 3148 3237 3333 3380", "structure_Å": "Hf1 0.00 0.00 2.33; C2 0.19 -2.21 3.43; H3 1.03 -2.83 3.14; C4 0.17 -1.28 4.51; H5 0.99 -1.09 5.19; C6 -1.10 -0.66 4.52; H7 -1.44 0.11 5.21; C8 -1.87 -1.19 3.45; H9 -2.88 -0.90 3.17; C10 -1.06 -2.15 2.75; H11 -1.45 -2.91 2.06; Cl12 -1.92 1.72 2.52; Cl13 2.54 -0.47 2.52; N14 1.09 2.23 2.80; H15 1.03 2.13 3.82; H16 0.58 3.10 2.58; H17 2.09 2.38 2.59; Hf(s) 2.21 -0.71 -0.04; Hf(s) -0.86 -1.72 0.00; Hf(s) 1.19 2.37 -0.14; Hf(s) -1.89 1.34 -0.04; N(s) 0.19 0.37 0.04"}}, "run_times": ["a search for a fragment's poses with the learned potential PET-MAD (97 atoms): 503 s on 16 vCPUs (Intel Xeon).", "a search for a step's saddles with the learned potential PET-MAD (97 atoms): 1,423 s on 16 vCPUs (Intel Xeon).", "rev-vdW-DF2 search for a saddle and its ends in our DFT code, with the learned potential PET-MAD choosing the steps, 2 runs (97 atoms): 579 to 1,294 s each on 16 vCPUs (Intel Xeon).", "rev-vdW-DF2 relaxation of a slab in our DFT code (80 atoms): 41 s on 16 vCPUs (AMD EPYC).", "rev-vdW-DF2 single point on a slab in our DFT code, with a search for lower electronic states, 3 runs (80 to 97 atoms): 50 to 641 s each on 16 vCPUs (AMD EPYC, Intel Xeon).", "r²SCAN+rVV10 single point on a slab in our DFT code, with a search for lower electronic states, 2 runs (80 to 97 atoms): 185 to 776 s each on 16 vCPUs (AMD EPYC, Intel Xeon).", "optB88-vdW single point on a slab in our DFT code, with a search for lower electronic states, 2 runs (80 to 97 atoms): 68 to 84 s each on 16 vCPUs (AMD EPYC).", "RPBE single point on a slab in our DFT code, with a search for lower electronic states, 2 runs (80 to 97 atoms): 60 to 95 s each on 16 vCPUs (AMD EPYC, Intel Xeon).", "searches for saddles and their ends with a learned potential, and not DFT (97 atoms): 29 s on one shared H100.", "rev-vdW-DF2 force constants of an adsorbate by finite differences in our DFT code, 3 runs (97 atoms): 627 to 1,459 s each on 16 vCPUs (AMD EPYC, Intel Xeon)."]}